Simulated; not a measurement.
{"formula": "SrB2O4", "space_group": "Cccm", "property": "relaxed structure and formation energy", "method": {"name": "r²SCAN", "program": "dft", "known_error": "On oxides and halides in our tests, it missed measured formation enthalpies by 0.07 eV per atom and volumes by 1% on average. Its competing phases and elements may have used any of our builds. Put on one zero, their energies agreed within 0.13 meV per atom in nine of ten, but about one magnetic run in fifty ended in another state."}, "notes": ["A learned potential took the relaxation's first steps, and DFT finished it. No distortion of lower symmetry was looked for, except any that an order of spins or orbitals brings, so the crystal may be unstable against one.", "The hull is built from a list of measured and predicted phases of these elements, in the same method. Most of those were relaxed by a learned potential and then loosely by DFT, which in a few left the potential's cell as it was.", "A label such as O1 counts that element's sites, in the structure's order.", "The formation energy is relative to fcc Sr (ferromagnetic in r²SCAN, unlike the real metal; the moments lower that metal by about 8 meV per Sr atom), α-rhombohedral B and O₂ molecules.", "The gap in r²SCAN is typically 20 to 30% too narrow, by our tests."], "caution": "Some of these results are doubtful; see the notes after them.", "structure": {"cell": {"a": 4.044, "b": 8.597, "c": 8.648}, "sites": [["Sr", "4a", 0, 0, 0.25], ["B", "8l", 0.0001, 0.2548, 0], ["O", "8k", 0.25, 0.25, 0.1256], ["O", "8l", 0.2453, 0.8763, 0]], "relaxed_in": "r²SCAN", "before_relaxation": {"source": "a calculated one from the Alexandria database", "space_group": "Cccm", "cell": {"a": 4.085, "b": 8.693, "c": 8.75}, "sites": [["Sr", "4a", 0, 0, 0.25], ["B", "8l", 0.0001, 0.2549, 0], ["O", "8k", 0.25, 0.25, 0.1251], ["O", "8l", 0.2449, 0.8758, 0]]}}, "values": {"formation_energy_eV_per_atom": -2.826, "energy_above_hull_meV_per_atom": 97, "cohesive_energy_eV_per_atom": 6.47, "band_gap_eV": 5.59, "gap_is_direct": true, "least_direct_gap_eV": 5.59, "density_g_per_cm3": 3.83, "volume_Å3_per_atom": 10.74, "magnetic_order": "none", "dimensions_of_bonding": 3, "is_polar": false, "nearest_neighbours_Å": {"B–O": 1.47, "Sr–O": 2.61}, "neighbours": {"Sr": "8 O at 2.61 Å", "B": "4 O (1 at 1.47, 2 at 1.48 and 1 at 1.50 Å)", "O1": "2 B at 1.48 Å (86° apart) and 2 Sr at 2.61 Å", "O2": "2 B at 1.47 and 1.50 Å (86° apart) and 2 Sr at 2.61 Å"}, "lowest_mixture_of_other_formulas": [{"formula": "SrB4O7", "space_group": "Pmn2_1", "share_of_atoms": 0.571, "formation_energy_eV_per_atom": -2.823, "structure_is_from": "the Materials Project"}, {"formula": "Sr2B2O5", "space_group": "P2_1/c", "share_of_atoms": 0.429, "formation_energy_eV_per_atom": -3.026, "structure_is_from": "the Materials Project"}], "energy_above_that_mixture_meV_per_atom": 84}, "measured": ["Measured on SrB2O4 (Pbcn): volume 12.26 Å³/atom (293 K, diffraction)."], "notes_on_the_results": {"notes": ["Through its 8 O, Sr shares edges with 2 Sr and 4 B, and corners with 4 Sr and 8 B. Through its 4 O, B shares edges with 2 Sr and 2 B, and corners with 4 Sr.", "The crystal lies 97 meV per atom above another structure of this formula, one built by analogy with a form of SrB₂S₄, in space group P2_1/c. That structure has a formation energy of −2.923 eV per atom and 10.1 Å³ per atom, and is listed with 28 atoms in its primitive cell. On its own mesh of k-points, that structure's gap is 7.0 eV in r²SCAN.", "Another structure of this formula, a measured one (COD 2004652) in space group Pbcn, lies 89 meV per atom below the crystal.", "No moments survive from a start with parallel spins.", "The band gap is direct, at Γ."]}, "run_times": {"relaxation_and_ground_state": ["The learned potential PET-MAD, first guess at the structure, which DFT may not use (14 atoms): 11 s on 4 vCPUs (AMD EPYC).", "r²SCAN single point, 2 runs (14 atoms): 13 s (81 k-points, spin-polarised) and 13 s (320 k-points) on 4 vCPUs (Intel Xeon).", "r²SCAN relaxation (14 atoms, 81 k-points, 5 steps): 10 s on 4 vCPUs (Intel Xeon).", "r²SCAN single point with band energies, 2 runs (14 atoms, 81 k-points): 7 s (bands at 4 k-points) and 13 s (bands at 78 k-points) on 4 vCPUs (Intel Xeon).", "Together these used 4.5 vCPU-minutes."]}}